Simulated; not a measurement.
{"formula": "Ba2InNbO6", "space_group": "Fm-3m", "property": "point defect", "of": {"defect": "O vacancy"}, "method": {"name": "DD-RSH-CAM supercell at one k-point, with the atoms held where r²SCAN left them after a search in PBEsol, and corrected for its size", "program": "VASP 6.6.1, with our DFT code for the band gap and the permittivities, and pydefect 0.10.1 for the correction", "known_error": "Seven anion vacancies' levels were 0.2 eV from measured ones on average."}, "notes": ["VASP then ran DD-RSH-CAM on six of the defect's structures and on the perfect cell, with the atoms held. Those are the states that were stable in r²SCAN or might become so, and the hybrid hasn't tested any other charge. The valence-band top is the perfect cell's highest level, moved by r²SCAN's step from its k-point to the true top, and the gap of 6.3 eV is DD-RSH-CAM's by our DFT code. DD-RSH-CAM's share of exact exchange falls from 100% at short range to 22% at long range, which is the inverse of the crystal's electronic permittivity, and is half way between at 0.3 Å. Where a band edge is made of d levels whose shell isn't full, DD-RSH-CAM's gap can be far too wide: by 1 to 3 eV in the monoxides from MnO to NiO (Liu et al., 2020, J. Phys.: Condens. Matter 32, 015502). In our tests it is 0.7 eV too wide in TiO₂, whose shell is empty, and in LiCoO₂, whose cobalt has no moment, it is 6.5 eV where HSE06 gives 4.2.", "Each charge's spin was chosen at a k-point that splits degenerate levels, and in PBEsol unless another came close there, so a higher one may be the true one.", "The remaining notes are on the crystal's structure and ground state.", "In a wide-gap oxide of Ti, V, Nb, Ta, Mo or W, the gap in r²SCAN is typically 0 to 15% below the measured edge of absorption, by our tests."], "caution": "Some of these results are doubtful; see the notes after them.", "structure": {"cell": {"a": 8.307}, "sites": [["Ba", "8c", 0.25, 0.25, 0.25], ["In", "4a", 0, 0, 0], ["Nb", "4b", 0.5, 0.5, 0.5], ["O", "24e", 0.2603, 0, 0]], "relaxed_in": "r²SCAN", "starting_structure": "a calculated one from the Materials Project"}, "values": {"host_band_gap_eV": 6.28, "stable_charges": [2, 1, 0, -1, -2], "transition_levels": [{"charges": "+2/+1", "above_valence_band_eV": 3.8, "below_conduction_band_eV": 2.48}, {"charges": "+1/0", "above_valence_band_eV": 3.82, "below_conduction_band_eV": 2.46}, {"charges": "0/-1", "above_valence_band_eV": 4.92, "below_conduction_band_eV": 1.36}, {"charges": "-1/-2", "above_valence_band_eV": 5.38, "below_conduction_band_eV": 0.89}]}, "ground_state": {"method": "r²SCAN", "program": "our DFT code", "energy_above_hull_meV_per_atom": 0, "magnetic_order": "none"}, "notes_on_the_results": {"notes": ["Charges from +2 to −4 were calculated, in a supercell of 60 atoms whose images lie 10.2 Å apart. There, at one mean-value k-point, away from Γ, VASP relaxed 22 defect structures with PBEsol, and then, with r²SCAN, the best at each charge that the defect held. A relaxation stops, often at its first step in the second functional, once it is predicted to gain under 4 meV more in the first or 8 meV in the second, and that gain is counted. One that runs out of steps may have up to 50 meV left. The size correction (after Kumagai and Oba) uses a static permittivity of 29.", "As the Fermi level rises through the gap, the defect's charge goes from +2 to +1, then 0, then −1, then −2. (+2/+1) lies 3.80 eV above the valence-band top and 2.48 eV below the conduction-band bottom. (+1/0) lies 3.82 eV above the valence-band top and 2.46 eV below the conduction-band bottom. (0/−1) lies 4.92 eV above the valence-band top and 1.36 eV below the conduction-band bottom. (−1/−2) lies 5.38 eV above the valence-band top and 0.89 eV below the conduction-band bottom.", "Counting from the valence-band top, the study from r²SCAN's energies, in HSE06's gap of 5.1 eV, has (+2/+1) at 3.06 eV; (+1/0) at 3.07 eV; (0/−1) at 4.42 eV; (−1/−2) at 4.74 eV. That puts (+2/+1) 2.06 eV, (+1/0) 2.05 eV, (0/−1) 0.70 eV and (−1/−2) 0.38 eV below HSE06's conduction-band bottom.", "At a charge of +2, its nearest Nb (at first 1.99 Å away) moves about 0.2 Å outwards, and its nearest In (at first 2.16 Å away) moves about 0.1 Å outwards. At a charge of +1, with one unpaired electron and 33% of the atoms' spin on one In, its nearest Nb (at first 1.99 Å away) moves about 0.1 Å outwards, and its nearest In (at first 2.16 Å away) moves about 0.1 Å inwards. At a charge of 0, its nearest Nb (at first 1.99 Å away) moves about 0.05 Å outwards, and its nearest In (at first 2.16 Å away) moves about 0.55 Å inwards. At a charge of −1, with one unpaired electron and 81% of the atoms' spin on one Nb, its nearest Nb (at first 1.99 Å away) moves about 0.05 Å inwards, and its nearest In (at first 2.16 Å away) moves about 0.6 Å inwards. At a charge of −2, with two unpaired electrons and 86% of the atoms' spin on one Nb, its nearest Nb (at first 1.99 Å away) moves about 0.2 Å inwards, and its nearest In (at first 2.16 Å away) moves about 0.65 Å inwards.", "The charge +1 is stable by only 0.01 eV, which is within this method's error, so it may not be stable at all. In the study in r²SCAN, the last electron at a charge of −1 and −2 is bound hardly more deeply, if at all, than one that traps itself in the perfect crystal, which gains 0.55 eV with its self-interaction avoided. So it may belong or pass to the host, and those charges may not be stable."]}, "run_times": {"this_property": ["Our DFT code, r²SCAN DFPT permittivity and Born charges with their ground state (10 atoms, 4×4×4 k-mesh, further k-points of its own for the field's response): 10 s on 4 vCPUs (Intel Xeon 6975P-C).", "Our DFT code, RPA@r²SCAN dielectric matrix at one q-point with its ground state (10 atoms, 4 k-points, 1,286 empty bands, 150 eV screening cutoff): 12 s on 16 vCPUs (AMD EPYC).", "Our DFT code, DD-RSH-CAM single point (10 atoms, 4×4×4 k-mesh): 17 s on 16 vCPUs (AMD EPYC).", "Our DFT code, r²SCAN single point (10 atoms, 4×4×4 k-mesh): 7 s on 4 vCPUs (AMD EPYC).", "Our DFT code, HSE06 single point (10 atoms, 4×4×4 k-mesh): 28 s on 16 vCPUs (AMD EPYC).", "Our DFT code, r²SCAN single point with band energies (10 atoms, 5×5×5 k-mesh, bands at 4 k-points): 13 s on 4 vCPUs (AMD EPYC).", "Our DFT code, r²SCAN DFPT Γ-point phonons, permittivity and Born charges with their ground state (10 atoms, 4×4×4 k-mesh, further k-points of its own for the field's response): 39 s on 4 vCPUs (AMD EPYC).", "pydefect, finite-size charge corrections, 29 runs: 2 to 3 s each on 4 vCPUs, summing to 72 s.", "Its runs, timed or not, include those on the perfect crystal, and the semilocal search for the defect's structures."]}}